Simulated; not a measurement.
{"formula": "SrAu2SiTe4", "space_group": "I222", "property": "band gap under pressure", "method": {"name": "r²SCAN+rVV10, from cells of slightly less and more volume with the shape and atoms relaxed, at 0 K", "program": "dft", "known_error": "In our tests of r²SCAN on nine mostly stiff crystals without moments, the gap's dE/d ln V was on average 1.0 eV from the measured one and its dE/dP 7 meV per GPa, though a soft crystal's error per GPa can be many times that."}, "notes": ["The remaining notes are on the crystal's structure and ground state.", "The ground state's two gaps alone don't show whether spin–orbit coupling has inverted the bands.", "Without spin–orbit coupling, a narrow gap in r²SCAN+rVV10 of a compound of Sb, Te, Hg or Tl can be too wide as well as too narrow."], "caution": "Some of these results are doubtful; see the notes after them.", "structure": {"cell": {"a": 7.181, "b": 8.289, "c": 8.372}, "sites": [["Sr", "2a", 0, 0, 0], ["Au", "4h", 0.5, 0.3236, 0], ["Si", "2d", 0, 0.5, 0], ["Te", "8k", 0.2019, 0.3261, 0.1796]], "relaxed_in": "r²SCAN+rVV10", "starting_structure": "a calculated one from the Alexandria database"}, "values": {"gap_slope_with_pressure_meV_per_GPa": -293, "gap_slope_with_log_volume_eV": 7.62, "least_direct_gap_slope_with_log_volume_eV": 7.62, "hydrostatic_bulk_modulus_GPa": 26.0}, "ground_state": {"method": "r²SCAN+rVV10", "program": "dft", "energy_above_hull_meV_per_atom": 60, "band_gap_eV": 0.2, "band_gap_with_spin_orbit_eV": 0.18, "magnetic_order": "none"}, "notes_on_the_results": {"notes": ["With 1% less and more volume (steps of 0.01 in ln V), and the shape and atoms relaxed, the pressure changes by +0.26 and −0.26 GPa, which is a bulk modulus of 26.0 GPa. Each 1% of volume changes a by 0.02%, b by 0.26% and c by 0.72%.", "The r²SCAN+rVV10 gap changes by −78 meV when squeezed and by +75 meV when stretched, so dE/d ln V is 7.62 eV and dE/dP is −292.9 meV per GPa.", "The gap stays direct, so the least direct gap has nearly the same slope.", "Its elastic constants give a hydrostatic bulk modulus of 23.5 GPa instead, so the modulus and any slopes are rough.", "Spin–orbit coupling may invert the bands, and these values, which leave it out, could then be far off."]}, "run_times": {"this_property": ["r²SCAN+rVV10 relaxation in a fixed cell, 6 runs (8 atoms, 192 k-points): from 11 s (1 step) to 21 s (4 steps) on 16 vCPUs (AMD EPYC), summing to 1.7 min.", "r²SCAN+rVV10 single point with band energies, 3 runs (8 atoms, bands at 107 k-points): from 13 s (96 k-points) to 16 s (108 k-points) on 16 vCPUs (AMD EPYC), summing to 44 s.", "Together these used 39 vCPU-minutes."]}}